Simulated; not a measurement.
{"material": "amorphous Ge₁₈S₈₂", "nominal_atomic_percent": {"Ge": 18.0, "S": 82.0}, "how_its_cells_were_made": "A learned potential (a NEP) cooled 6 melts of about 100 atoms (starting temperature 1200 K) at 0.7 K/ps, under 0.3 GPa, and another, PET-MAD, annealed them. VASP, in r²SCAN+rVV10 without spin, then relaxed each glass's atoms and volume at 0 K. The melts were cooled under a load, which was chosen to bring six trial glasses near their measured densities. So fast a quench leaves more disorder than a real glass has, and the composition may really crystallise or unmix.", "cell": "Number 4 of 6. One cell's values scatter about the glass's.", "atoms_in_the_cell": {"Ge": 18, "S": 82}, "structure": {"method": "A learned potential's quench, last relaxed in r²SCAN+rVV10 by our DFT code.", "cubic_cell_side_angstrom": 13.991, "positions_angstrom": {"Ge": [[13.1, 5.13, 12.69], [9.72, 5.68, 13.67], [4.91, 9.33, 13.86], [0.45, 8.02, 3.37], [2.22, 10.72, 2.04], [8.73, 10.64, 0.96], [9.81, 13.17, 13.26], [13.35, 5.28, 5.33], [5.71, 11.13, 7.99], [0.66, 5.76, 9.61], [3.47, 3.4, 0.22], [12.81, 10.11, 5.61], [2.21, 0.29, 1.02], [0.22, 2.62, 13.46], [7.42, 12.3, 5.09], [7.73, 8.57, 8.7], [8.67, 0.97, 4.87], [4.16, 6.55, 13.59]], "S": [[8.77, 10.71, 4.24], [8.52, 13.37, 11.43], [0.03, 0.73, 0.61], [1.03, 12.04, 9.84], [7.83, 10.81, 8.58], [5.22, 6.23, 5.43], [11.61, 4.58, 4.07], [10.96, 10.47, 0.98], [2.34, 6.79, 6.98], [10.97, 13.38, 3.11], [2.31, 11.89, 12.87], [1.22, 0.03, 9.06], [9.52, 7.09, 1.41], [6.59, 2.1, 10.01], [5.85, 7.49, 0.71], [5.7, 7.89, 9.35], [0.08, 2.93, 7.85], [3.35, 1.99, 1.93], [0.76, 6.31, 11.77], [13.53, 11.82, 4.33], [4.36, 10.83, 1.42], [0.51, 10.0, 0.76], [12.4, 8.41, 4.18], [0.5, 7.98, 1.14], [12.85, 3.12, 11.73], [8.03, 5.93, 12.16], [12.55, 5.79, 8.78], [6.3, 7.95, 5.79], [4.9, 1.15, 10.8], [10.33, 1.29, 3.39], [3.21, 8.39, 12.76], [0.73, 13.55, 7.16], [0.58, 12.28, 11.78], [10.95, 10.23, 6.85], [2.2, 2.84, 12.49], [0.44, 3.37, 5.88], [1.98, 12.86, 2.71], [8.32, 12.84, 0.87], [10.37, 2.98, 6.86], [1.07, 6.01, 4.04], [8.12, 9.57, 13.07], [3.61, 2.04, 6.81], [8.81, 5.89, 2.99], [1.54, 3.75, 9.01], [11.45, 6.56, 12.54], [6.36, 10.47, 12.56], [10.92, 1.08, 9.63], [10.98, 1.07, 13.35], [5.19, 13.15, 10.65], [11.28, 11.46, 13.18], [8.92, 5.99, 10.33], [5.49, 3.69, 13.27], [9.97, 2.75, 8.89], [9.78, 13.36, 9.79], [6.71, 1.35, 8.12], [6.85, 0.09, 3.87], [3.34, 13.62, 13.21], [4.43, 12.79, 8.72], [12.69, 6.72, 6.94], [4.77, 5.13, 11.97], [2.49, 12.97, 6.23], [4.56, 9.62, 9.16], [2.09, 7.35, 8.94], [13.32, 9.37, 8.76], [0.5, 9.84, 7.1], [11.89, 10.81, 8.62], [5.61, 2.5, 6.81], [8.6, 3.03, 5.81], [3.15, 0.7, 5.31], [10.1, 5.99, 4.5], [12.38, 13.43, 4.71], [2.97, 5.39, 1.07], [9.45, 2.42, 12.93], [9.5, 3.65, 0.61], [8.09, 7.53, 6.74], [7.74, 9.73, 2.76], [8.95, 13.32, 6.37], [5.5, 11.36, 5.76], [13.62, 4.38, 0.73], [9.49, 7.95, 9.95], [4.05, 5.58, 6.98], [2.03, 9.53, 3.96]]}}, "density": {"method": "The volume that VASP's r²SCAN+rVV10 gave after the learned potential's quench.", "known_error": "It was about 4% under the measured density in 32 chalcogenide glasses and films.", "g_per_cm3": 2.39}, "thermal_conductivity": {"method": "Calculated by the harmonic theory of Allen and Feldman, in r²SCAN+rVV10 without spin, by our plane-wave PAW DFT code. That relaxed the cell's atoms again at its volume, to 0.003 eV/Å, and found its force constants by perturbation theory, at 300 eV and Γ. They were interpolated to 4×4×4 wavevectors, with the long-ranged forces of the Born charges. A mode's diffusivity sums its couplings to the others by the heat flux, and we gave that sum's delta function a Gaussian's standard deviation of 0.64 meV, which is four spacings of the lower half of the modes. The modes have Bose–Einstein statistics, and the structure is frozen at every temperature. Anharmonicity, the long free paths of sound waves, any electrons' heat and a film's interfaces are left out.", "known_error": "It usually reads low, and it failed its check on changes. For about 35 chalcogenide glasses and films at room temperature, it gave a median of about 0.75 of the measured value, and 0.6 to 1.15 for eight in ten. Most bulk selenides read about 0.7, as did Ge₂Sb₂Te₅, the best-measured film, while one laboratory's films and two Te-rich glasses mostly read high. It followed the changes among bulk Ge–Ga–Se glasses, but among like tellurides it did worse than assuming none. Other temperatures are unchecked, and many such glasses soften or crystallise below 600 K.", "at_300_k_w_per_m_k": 0.171, "along_x_y_and_z_at_300_k_w_per_m_k": [0.146, 0.206, 0.16], "by_temperature_w_per_m_k": {"100 K": 0.141, "150 K": 0.156, "200 K": 0.164, "250 K": 0.168, "300 K": 0.171, "400 K": 0.174, "500 K": 0.175, "600 K": 0.176}}, "dielectric_response": {"method": "Perturbation theory in r²SCAN+rVV10 by our DFT code, on one shifted k-point, with the ions' part from the harmonic modes at Γ. One soft mode can dominate that part in a cell.", "known_error": "These weren't checked against measurements, and defect levels in a quenched cell's gap can inflate them. In 99 chalcogenide cells the electronic constant was a median 6% above that of a method in VASP, and the static one 9%.", "electronic_dielectric_constant": 4.52, "static_dielectric_constant": 5.51, "mean_born_charges_e": {"Ge": 2.42, "S": -0.53}}, "run_times": ["r²SCAN+rVV10 relaxation, perturbation theory with a field and Allen–Feldman sums in our DFT code (100 atoms): 597 s on 16 vCPUs (AMD EPYC)."]}